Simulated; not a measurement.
{"formula": "CoIr5", "space_group": "C2/m", "property": "Bader charges", "method": {"name": "r²SCAN, with Bader's analysis of the density", "program": "our DFT code", "known_error": "In our tests on over 100 crystals, our DFT code's and VASP's mean charges of an element differed by 0.01 e in the median, and by about 0.3 e at most, in perchlorates, where our DFT code's match a calculation with all the electrons."}, "notes": ["A Bader charge is not an oxidation state: in a salt it's usually smaller, and in an alloy it also counts how the atoms share the space.", "Our own script averages the atoms' charges, and gives any maximum of the density on a bond between two like atoms of a non-metal or metalloid to those atoms.", "Electrons between the atoms, as in an electride, count as an atom's unless the density has a maximum there.", "The values leave out spin–orbit coupling.", "The remaining notes are on the crystal's structure and ground state.", "r²SCAN puts the magnetic metals Cr, Fe and Co too low in energy beside many of their compounds, so one that has been made can seem unstable, most of all where that element is among its competing phases.", "r²SCAN can give a metal moments that are too large, or that the real one lacks, and can choose the wrong order."], "values": {"mean_charges_e": {"Co": 0.54, "Ir": -0.11}, "mean_basin_volumes_Å3": {"Co": 9.7, "Ir": 14.6}}, "structure": {"cell": {"a": 11.689, "b": 2.698, "c": 5.383, "beta": 103.24}, "sites": [["Co", "2a", 0, 0, 0], ["Ir", "2c", 0, 0, 0.5], ["Ir", "4i", 0.3343, 0, 0.6705], ["Ir", "4i", 0.3344, 0, 0.1648]], "relaxed_in": "r²SCAN", "starting_structure": "a calculated one from the Alexandria database"}, "ground_state": {"method": "r²SCAN", "program": "our DFT code", "energy_above_hull_meV_per_atom": 16, "magnetic_order": "antiferromagnetic"}, "run_times": {"this_property": ["Our DFT code, r²SCAN single point with Bader charges (12 atoms, 540 k-points, spin-polarised): 35 s on 16 vCPUs (AMD EPYC)."]}}